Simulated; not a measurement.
{"formula": "Zn2SnSiP4", "space_group": "I-4", "property": "point defect", "of": {"defect": "Zn on Sn's site"}, "method": {"name": "HSE06 supercell at one k-point, with the atoms held where r²SCAN left them after a search in PBEsol, and corrected for its size", "program": "VASP 6.6.1, with our DFT code for the band gap and the permittivities, and pydefect 0.10.1 for the correction", "known_error": "This sort of defect wasn't checked systematically, but donors' levels deeper than 0.1 eV were 0.3 eV from measured ones on average, and anion vacancies' 0.5 eV."}, "notes": ["Charges from 0 to −2 were calculated, in a supercell of 48 atoms whose images lie 10.3 Å apart. There, at one mean-value k-point, away from Γ, VASP relaxed nine defect structures with PBEsol, and then, with r²SCAN, the best at each charge that the defect held. A relaxation stops, often at its first step in the second functional, once it is predicted to gain under 4 meV more in the first or 8 meV in the second, and that gain is counted. One that runs out of steps may have up to 50 meV left. The size correction (after Kumagai and Oba) uses a static permittivity of 12.1.", "This Zn has no valence electron left to give once the defect's charge is −2, so at 0 the further holes are on the host's atoms. Only the nearest neighbours are listed, so longer bonds may be left out.", "The remaining notes are on the crystal's structure and ground state.", "The gap in r²SCAN is typically 20 to 30% too narrow, by our tests."], "caution": "Some of these results are doubtful; see the notes after them.", "structure": {"cell": {"a": 5.512, "c": 10.9}, "sites": [["Zn", "2a", 0, 0, 0], ["Zn", "2c", 0, 0.5, 0.25], ["Sn", "2b", 0, 0, 0.5], ["Si", "2d", 0, 0.5, 0.75], ["P", "8g", 0.2284, 0.2482, 0.8667]], "relaxed_in": "r²SCAN", "starting_structure": "a calculated one from the Open Quantum Materials Database"}, "values": {"host_band_gap_eV": 1.95, "stable_charges": [0, -1, -2], "further_charges_may_be_stable": true, "transition_levels": [{"charges": "0/-1", "above_valence_band_eV": null, "below_conduction_band_eV": null}, {"charges": "-1/-2", "above_valence_band_eV": null, "below_conduction_band_eV": null}]}, "ground_state": {"method": "r²SCAN", "program": "our DFT code", "energy_above_hull_meV_per_atom": 9, "magnetic_order": "none"}, "notes_on_the_results": {"notes": ["VASP then ran HSE06 on three of the defect's structures and on the perfect cell, with the atoms held. Those are the states that were stable in r²SCAN or might become so, and the hybrid hasn't tested any other charge. The valence-band top is the perfect cell's highest level, moved by r²SCAN's step from its k-point to the true top, and the gap of 1.9 eV is HSE06's by our DFT code. These values leave out spin–orbit coupling, which narrows the ground state's gap by 0.02 eV.", "A carrier is widely spread in the hybrid. In so small a cell its exchange with itself and the size correction then make its level too deep, so that isn't settled. In our tests such acceptors came out 0.15 to 0.35 eV deeper than measured.", "As the Fermi level rises through the gap, the defect's charge goes from 0 to −1, then −2. (0/−1) isn't settled, and came out 0.27 eV above the valence-band top and 1.68 eV below the conduction-band bottom. (−1/−2) isn't settled, and came out 0.67 eV above the valence-band top and 1.28 eV below the conduction-band bottom. No positive state was found to be stable in the gap.", "Counting from the valence-band top, the study from r²SCAN's energies, in the same gap, has (0/−1) at 0.17 eV; (−1/−2) at 0.51 eV.", "At a charge of −2, it has 4 P at 2.37 Å, where Sn had 4 P at 2.51 Å. At a charge of −1, with one unpaired electron and 35% of the atoms' spin on two P, it has 4 P at 2.35 to 2.41 Å, where Sn had 4 P at 2.51 Å. At a charge of 0, it has 4 P at 2.33 to 2.43 Å, where Sn had 4 P at 2.51 Å.", "At a charge of 0 and −1 a carrier has a wide orbital, which in so small a cell gains up to 0.13 eV too much by exchange with itself, so it may be bound that much less.", "No run was made at a positive charge, since the search stops where PBEsol shows no level of the defect's own for more holes, so such a state isn't ruled out."]}, "run_times": {"this_property": ["Our DFT code, r²SCAN single point (8 atoms, 4×4×4 k-mesh): 6 s on 4 vCPUs (Intel Xeon 6975P-C).", "Our DFT code, HSE06 single point with band energies (8 atoms, 5×5×5 k-mesh, bands at 6 k-points): 51 s on 16 vCPUs (AMD EPYC).", "Our DFT code, r²SCAN single point with band energies (8 atoms, 128 k-points, bands at 4 k-points): 5 s on 4 vCPUs (Intel Xeon 6975P-C).", "Our DFT code, r²SCAN DFPT Γ-point phonons, permittivity and Born charges with their ground state (8 atoms, 5×5×5 k-mesh, further k-points of its own for the field's response): 18 s on 16 vCPUs (AMD EPYC).", "pydefect, finite-size charge corrections, 9 runs: 2 to 3 s each on 4 vCPUs (AMD EPYC), summing to 23 s.", "Its runs, timed or not, include those on the perfect crystal, and the semilocal search for the defect's structures."]}}